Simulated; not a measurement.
{"formula": "GaAsSeS3", "space_group": "P1", "property": "band gap", "method": {"name": "HSE06, without phonons or spin–orbit coupling, but for the values that name the coupling", "program": "dft", "known_error": "In our tests on 150 semiconductors to which it gave 1 to 4 eV, HSE06 missed the measured gap by 0.3 eV on average, and was up to about 1 eV too narrow in ionic ones."}, "notes": ["Coordinates of k are in the reciprocal axes of the conventional cell."], "values": {"band_gap_eV": 2.29, "gap_type": "indirect", "valence_top_at": "zone-boundary point k = (0.5, −0.5, 0)", "conduction_bottom_at": "zone-boundary point k = (0, 0, 0.5)", "least_direct_gap_eV": 2.72, "least_direct_gap_at": "zone-boundary point k = (0, 0, 0.5)", "band_gap_with_spin_orbit_eV": 2.29}, "structure": {"cell": {"a": 5.546, "b": 5.633, "c": 6.05, "alpha": 116.63, "beta": 117.24, "gamma": 90.12}, "sites": [["Ga", "1a", 0, 0, 0], ["As", "1a", 0.2551, 0.761, 0.5051], ["Se", "1a", 0.8611, 0.3949, 0.2396], ["S", "1a", 0.1485, 0.1177, 0.7575], ["S", "1a", 0.3689, 0.8701, 0.2549], ["S", "1a", 0.6107, 0.645, 0.7554]], "relaxed_in": "r²SCAN+rVV10", "starting_structure": "a calculated one from the Open Quantum Materials Database"}, "ground_state": {"method": "r²SCAN+rVV10", "program": "dft", "energy_above_hull_meV_per_atom": 87, "band_gap_eV": 1.57, "magnetic_order": "none"}, "notes_on_the_results": {"notes": ["Spin–orbit coupling doesn't change the gap in r²SCAN on this structure, and so is taken not to change HSE06's."]}, "run_times": {"this_property": ["HSE06 single point with band energies (6 atoms, 4×4×4 k-mesh, bands at 3 k-points): 15 s on 16 vCPUs (AMD EPYC).", "r²SCAN single point, 2 runs (6 atoms): 10 s (4×4×4 k-mesh) and 25 s (294 k-points) on 4 vCPUs (AMD EPYC).", "r²SCAN single point with band energies (6 atoms, 4×4×4 k-mesh, bands at 251 k-points): 9 s on 16 vCPUs (AMD EPYC).", "r²SCAN single point with band energies (6 atoms, 4×4×4 k-mesh, bands at 30 k-points): 12 s on 4 vCPUs (AMD EPYC).", "r²SCAN+SOC single point with band energies (6 atoms, 4×4×4 k-mesh, with a search for the band edges over many further k-points): 19 s on 16 vCPUs (AMD EPYC).", "Together these used 15 vCPU-minutes.", "Of these, the runs added for a study of the band edges with spin–orbit coupling (methods run: r²SCAN, r²SCAN+SOC) used 11 vCPU-minutes.", "A calculation may also rest on runs that weren't added for it."]}}